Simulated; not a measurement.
{"formula": "Li3FeF6", "space_group": "Pna2_1", "property": "dielectric response", "method": {"name": "r²SCAN+U (U = 2.5 eV on Fe) finite displacements for the vibrations and the Born charges, by forces and Berry phases, and HSE06 perturbation theory for the electronic permittivity, at 0 K, in its magnetic order", "program": "dft", "known_error": "In our tests of this method on magnetic insulators in which HSE06 gave a value, most of them with a U, the electronic permittivity was typically 5% from the measured one (12 crystals, whose mean errors reached 10%), and the static one typically 7% (15, many measured at room temperature, whose mean errors reached 21%)."}, "notes": ["Perturbation theory here doesn't take r²SCAN with spin, so the electronic permittivity is HSE06's, on the same structure.", "The indices and the reflectance, at normal incidence, hold well below the gap and above the vibrations, and the polarisability is by Clausius and Mossotti's relation. A single permittivity is a mean over directions, and the single index and the reflectance follow from the mean electronic permittivity. The principal indices are listed lowest first, and the birefringence is their spread.", "Tensors have x along a and y in the plane of a and b, and a Born tensor is that of the atom at its site's listed position, with a row for each direction of the field. An element's sites are numbered in the structure's order.", "The listed frequencies are harmonic, at Γ and transverse, with each degenerate set given once. Stability away from Γ wasn't calculated.", "The static permittivity is for a cell that keeps its shape, so it leaves out any part from a piezoelectric strain.", "The remaining notes are on the crystal's structure and ground state.", "In our tests on five chlorides and bromides, the gap in r²SCAN with a U was up to 1.5 eV too narrow. We have tested no fluoride, whose gap may be several eV too narrow.", "r²SCAN+U can choose the wrong magnetic order, or give one to a crystal that really has none."], "caution": "The crystal's structure or ground state is in some doubt; see the notes after the results.", "values": {"static_permittivity": 8.5, "electronic_permittivity": 2.16, "ionic_permittivity": 6.34, "refractive_index": 1.47, "principal_refractive_indices": [1.451, 1.476, 1.486], "birefringence": 0.034, "reflectance_below_the_gap": 0.036, "electronic_polarisability_Å3_per_formula_unit": 6.7, "static_permittivity_tensor": [[7.55, 0, 0], [0, 9.07, 0], [0, 0, 8.89]], "electronic_permittivity_tensor": [[2.11, 0, 0], [0, 2.18, 0], [0, 0, 2.21]], "born_charges_e": [{"site": "Li1", "mean": 1.1, "tensor": [[1.04, 0.04, -0.1], [0, 1.15, -0.04], [0.03, 0.03, 1.1]]}, {"site": "Li2", "mean": 1.13, "tensor": [[1.18, 0.02, 0.06], [0, 1.05, 0.02], [-0.05, -0.01, 1.15]]}, {"site": "Li3", "mean": 1.07, "tensor": [[0.98, 0.04, -0.1], [0, 1.11, -0.02], [-0.01, 0.03, 1.14]]}, {"site": "Fe", "mean": 3.19, "tensor": [[2.97, -0.03, 0.03], [-0.04, 3.25, -0.01], [-0.01, 0.04, 3.36]]}, {"site": "F1", "mean": -1.1, "tensor": [[-1.09, 0.32, 0.16], [0.31, -1.17, -0.2], [0.18, -0.2, -1.04]]}, {"site": "F2", "mean": -1.06, "tensor": [[-1.0, -0.39, 0.08], [-0.36, -1.24, 0.24], [0.09, 0.23, -0.95]]}, {"site": "F3", "mean": -1.08, "tensor": [[-0.99, 0.07, -0.34], [0.05, -0.86, 0.03], [-0.32, 0.03, -1.4]]}, {"site": "F4", "mean": -1.08, "tensor": [[-0.98, -0.32, 0.04], [-0.28, -1.32, 0.18], [0.08, 0.21, -0.95]]}, {"site": "F5", "mean": -1.08, "tensor": [[-1.01, 0.08, -0.35], [0.08, -0.86, 0.02], [-0.33, 0.02, -1.36]]}, {"site": "F6", "mean": -1.08, "tensor": [[-1.09, -0.38, -0.2], [-0.37, -1.12, -0.24], [-0.2, -0.23, -1.04]]}], "infrared_active_frequencies_cm-1": [72, 82, 92, 97, 102, 113, 122, 132, 135, 152, 154, 157, 167, 168, 171, 177, 182, 188, 199, 202, 203, 210, 210, 224, 231, 231, 234, 240, 241, 251, 255, 257, 258, 259, 267, 273, 276, 277, 286, 286, 287, 288, 293, 295, 296, 302, 312, 324, 324, 330, 333, 345, 354, 357, 362, 363, 372, 375, 379, 380, 393, 402, 410, 410, 411, 419, 427, 434, 438, 439, 449, 458, 466, 469, 470, 475, 491, 494, 500, 512, 516, 530, 538, 539, 543, 586, 616], "permittivity_that_each_adds": [0.1, 0.13, 0.06, 0.03, 0.14, 0.12, 0.05, 0.0, 0.04, 0.03, 0.04, 0.21, 0.14, 0.18, 0.08, 0.02, 0.05, 0.01, 0.0, 0.11, 0.0, 0.01, 0.32, 0.03, 0.13, 0.11, 0.16, 0.53, 0.07, 0.0, 0.02, 0.0, 0.06, 0.07, 0.58, 0.18, 0.03, 0.0, 0.04, 0.0, 0.1, 0.06, 0.02, 0.03, 0.0, 0.09, 0.27, 0.0, 0.03, 0.13, 0.09, 0.0, 0.17, 0.0, 0.1, 0.06, 0.02, 0.11, 0.0, 0.0, 0.0, 0.08, 0.12, 0.01, 0.07, 0.13, 0.06, 0.03, 0.02, 0.01, 0.04, 0.03, 0.08, 0.09, 0.2, 0.01, 0.04, 0.11, 0.0, 0.01, 0.0, 0.0, 0.0, 0.0, 0.01, 0.0, 0.0], "other_optical_frequencies_cm-1": [87, 109, 126, 147, 161, 174, 177, 186, 217, 222, 229, 240, 246, 260, 287, 302, 317, 332, 352, 356, 376, 389, 418, 435, 450, 474, 506, 543, 568, 611], "highest_polar_longitudinal_frequency_cm-1": 647}, "structure": {"cell": {"a": 9.52, "b": 8.434, "c": 5.003}, "sites": [["Li", "4a", 0.1026, 0.0524, 0], ["Li", "4a", 0.1247, 0.6373, 0.4916], ["Li", "4a", 0.1489, 0.4481, 0.9979], ["Fe", "4a", 0.1287, 0.2587, 0.4985], ["F", "4a", 0.0095, 0.4187, 0.675], ["F", "4a", 0.0205, 0.0918, 0.656], ["F", "4a", 0.0228, 0.2556, 0.1679], ["F", "4a", 0.2305, 0.4409, 0.3512], ["F", "4a", 0.2412, 0.2659, 0.819], ["F", "4a", 0.2489, 0.6092, 0.8155]], "relaxed_in": "r²SCAN+U (U = 2.5 eV on Fe)", "starting_structure": "a calculated one from the Materials Cloud three-dimensional crystals database, as copied in the data set Massive Atomic Diversity"}, "ground_state": {"method": "r²SCAN+U", "program": "dft", "energy_above_hull_meV_per_atom": 0, "magnetic_order": "ferromagnetic", "kind_of_order_is_decided_in_this_method": false}, "notes_on_the_results": {"notes": ["Of the 6.34 that the ions add to the mean permittivity, 0.58 comes from the vibration at 267 cm⁻¹ (kinetic energy 54% F, 30% Li and 16% Fe) and 0.53 from that at 240 cm⁻¹ (73% F and 17% Li). The lowest vibration that adds 0.1 or more is at 72 cm⁻¹ (70% F and 25% Fe), and adds 0.10. The polar vibrations' mean frequency, weighted by what each adds and taken over inverse squares, is 195 cm⁻¹.", "The lowest optical vibration's kinetic energy is 70% F and 25% Fe, and the highest one's 47% Li and 44% F.", "For comparison, the crystal was relaxed again and calculated wholly in PBEsol, with a U of 3.5 eV on Fe. Its volume there is 1.4% larger. Its gap on the k-mesh is then 3.14 eV. That gives a mean electronic permittivity of 2.37 and a static one of 9.61, with the lowest vibration at 67 cm⁻¹. That relaxation, and any run in PBEsol with phonons or Berry phases, count in this record's times, but not in its values.", "The remaining notes are on the crystal's structure and ground state.", "The magnetic order is undecided, since the lowest states are too close to rank with confidence.", "The gap depends on the order: in r²SCAN+U and on the same k-points, another state, with opposed spins and no net moment, has a gap that is 0.05 eV wider."]}, "run_times": {"this_property": ["r²SCAN+U finite-difference Γ-point phonons with their ground state (40 atoms, 24 k-points, spin-polarised): 20 min on 16 vCPUs (Intel Xeon).", "r²SCAN+U single point with Berry-phase polarisation, 61 runs (40 atoms, 45 k-points, spin-polarised): 16 to 74 s each on 16 vCPUs, summing to 44 min.", "HSE06 single point (40 atoms, 12 k-points, spin-polarised): 1.8 min on 16 vCPUs (Intel Xeon).", "HSE06 DFPT permittivity and Born charges with their ground state (40 atoms, 12 k-points, further k-points of its own for the field's response, spin-polarised): 9.1 min on 32 vCPUs (Intel Xeon).", "PBEsol+U single point (40 atoms, 24 k-points, spin-polarised): 26 s on 4 vCPUs (Intel Xeon).", "PBEsol+U single point (40 atoms, 108 k-points, spin-polarised): 28 s on 16 vCPUs (AMD EPYC).", "PBEsol+U relaxation (40 atoms, 24 k-points, spin-polarised, 5 steps): 19 s on 16 vCPUs (AMD EPYC).", "PBEsol+U single point with band energies, 3 runs (40 atoms, 108 k-points, spin-polarised): from 24 s (bands at 19 k-points) to 38 s (bands at 55 k-points) on 16 vCPUs (AMD EPYC), summing to 99 s.", "PBEsol+U DFPT Γ-point phonons, permittivity and Born charges with their ground state (40 atoms, 24 k-points, further k-points of its own for the field's response, spin-polarised): 4.6 min on 16 vCPUs (Intel Xeon).", "Together these used 24 vCPU-hours."]}}